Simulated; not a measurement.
{"formula": "TaCo5", "space_group": "Cmmm", "property": "orbital make-up of the electronic states", "method": {"name": "r²SCAN, with Löwdin's projections of the states", "program": "our DFT code", "known_error": "In our tests on 61 crystals, our DFT code and VASP agreed within 0.05 eV on a centre and 1 point on a share nine times in ten, but another choice of orbitals often changes a share by 10 to 60% of itself, and typically moves a centre by 0.1 eV, or by 0.3 for an early metal's d and 0.7 for a metal's p."}, "notes": ["Our DFT code projects the states on free atoms' orbitals, made orthogonal by Löwdin's method, and our own script averages over energy, so counts and shares are approximate.", "A shell's centre is the mean energy of the middle 80% of its filled states, over all its element's atoms, and its marks are the means around their 10% and 90% points. Its count includes its share of the bonds, so a formally empty shell has one too.", "Energies are from the Fermi level, and states are counted down to −12 eV, or −17 for Ta 5d. A shell may have gaps between its marks, so its centre is a mean and needn't be a level. Weight in a distant band can pull a mark far out, and the centre too.", "Densities of states are of both spins, and are converged to about 5%, except beside narrow peaks and in dips. Those at the Fermi level are averaged over about 0.1 eV, so beside a steep edge they take in its tail.", "The rest of the states lies in shells that aren't named, such as most elements' outer s, or in no orbital, as between the atoms. Most metals' empty p shells aren't projected on, so their neighbours' counts and shares take in part of that weight.", "These states are calculated without spin–orbit coupling, which would split Ta 5d.", "The remaining notes are on the crystal's structure and ground state.", "r²SCAN puts the magnetic metals Cr, Fe and Co too low in energy beside many of their compounds, so one that has been made can seem unstable, most of all where that element is among its competing phases.", "r²SCAN can give a metal moments that are too large, or that the real one lacks, and can choose the wrong order."], "values": {"filled_shells": {"Ta 5d": {"electrons_per_atom": 4.2, "centre_eV": -3.5, "lower_mark_eV": -5.5, "upper_mark_eV": -1.2}, "Co 3d": {"electrons_per_atom": 7.8, "centre_eV": -2.64, "lower_mark_eV": -4.7, "upper_mark_eV": -0.9}}, "states_at_the_fermi_level_per_eV_per_atom": 0.58, "mean_states_per_eV_per_atom_in_ranges_from_the_fermi_level": {"−1.5 to 0 eV": 1.13, "−0.3 to 0 eV": 0.61, "0 to 0.3 eV": 0.68, "0 to 1.5 eV": 1.02}, "shares_at_the_fermi_level_percent": {"Co 3d": 83, "Ta 5d": 8, "the rest": 9}, "states_at_the_fermi_level_per_eV_per_atom_of_its_element": {"Ta 5d": 0.28, "Co 3d": 0.57}}, "structure": {"cell": {"a": 3.558, "b": 10.997, "c": 3.574}, "sites": [["Ta", "2a", 0, 0, 0], ["Co", "2c", 0.5, 0, 0.5], ["Co", "4i", 0, 0.3246, 0], ["Co", "4j", 0, 0.1747, 0.5]], "relaxed_in": "r²SCAN", "starting_structure": "a calculated one from the Alexandria database"}, "ground_state": {"method": "r²SCAN", "program": "our DFT code", "energy_above_hull_meV_per_atom": 62, "magnetic_order": "ferromagnetic"}, "notes_on_the_results": {"notes": ["Within 1.5 eV of the Fermi level the density of states, per eV and atom and averaged over about 0.1 eV, is highest (1.79) at −1.40 eV. Within 1.5 eV of the Fermi level it is lowest (0.57) at −0.05 eV."]}, "run_times": {"this_property": ["Our DFT code, r²SCAN single point with density of states (6 atoms, 1,210 k-points, 6,498-point k-mesh for the density of states, spin-polarised): 62 s on 16 vCPUs (AMD EPYC)."]}}